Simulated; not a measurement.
{"formula": "Tl5SbO5", "space_group": "Cmc2_1", "property": "electric field gradients and quadrupole couplings", "method": {"name": "r²SCAN", "program": "dft", "known_error": "In our tests on 74 crystals, 83 quadrupole couplings of various elements lay typically 10% from the measured ones, and within 25% four times in five, though small ones can be far off."}, "notes": ["The gradients are for atoms at rest. Vzz is the tensor's principal value of largest size. A coupling is the size of eQVzz/h, for the isotope's tabulated quadrupole moment Q (Stone, IAEA, INDC(NDS)-0833, 2021). A site's number counts its element's sites in the structure's order.", "Spin–orbit coupling is left out, which can move the gradients at and beside Tl and Sb. In our tests it moved some heavy elements' by next to nothing, and Bi's in Bi₂Se₃ by over half.", "The remaining notes are on the crystal's structure and ground state.", "The gap in r²SCAN is typically 20 to 30% too narrow, by our tests."], "caution": "Some of these results are doubtful; see the notes after them.", "structure": {"cell": {"a": 10.877, "b": 11.979, "c": 13.761}, "sites": [["Tl", "4a", 0, 0.0231, 0], ["Tl", "4a", 0, 0.2397, 0.8401], ["Tl", "8b", 0.1631, 0.0258, 0.2449], ["Tl", "8b", 0.1623, 0.2621, 0.6062], ["Tl", "8b", 0.1604, 0.4619, 0.9872], ["Tl", "8b", 0.164, 0.3014, 0.3512], ["Sb", "4a", 0, 0.2579, 0.1352], ["Sb", "4a", 0, 0.4919, 0.7193], ["O", "4a", 0, 0.1978, 0.2711], ["O", "4a", 0, 0.3227, 0.0025], ["O", "4a", 0, 0.4368, 0.5835], ["O", "4a", 0, 0.4471, 0.3535], ["O", "8b", 0.1207, 0.3804, 0.18], ["O", "8b", 0.133, 0.3844, 0.752], ["O", "8b", 0.1313, 0.1496, 0.1016]], "relaxed_in": "r²SCAN", "starting_structure": "a measured one from the Crystallography Open Database"}, "values": {"sites": {"Tl1": {"Vzz_1e21_V_per_m2": -28.4, "asymmetry": 0.87}, "Tl2": {"Vzz_1e21_V_per_m2": 15.5, "asymmetry": 0.41}, "Tl3": {"Vzz_1e21_V_per_m2": 25.7, "asymmetry": 0.66}, "Tl4": {"Vzz_1e21_V_per_m2": 23.7, "asymmetry": 0.7}, "Tl5": {"Vzz_1e21_V_per_m2": -27.8, "asymmetry": 0.4}, "Tl6": {"Vzz_1e21_V_per_m2": -30.4, "asymmetry": 0.63}, "Sb1": {"Vzz_1e21_V_per_m2": -3.66, "asymmetry": 0.78, "Vzz_axis": "towards a neighbouring O", "isotope": "121Sb", "quadrupole_coupling_size_MHz": 48.0, "highest_NQR_line_MHz": 13.2}, "Sb2": {"Vzz_1e21_V_per_m2": -8.37, "asymmetry": 0.17, "Vzz_axis": "towards a neighbouring O", "isotope": "121Sb", "quadrupole_coupling_size_MHz": 110, "highest_NQR_line_MHz": 32.8}, "O1": {"Vzz_1e21_V_per_m2": 6.02, "asymmetry": 0.31, "isotope": "17O", "quadrupole_coupling_size_MHz": 3.73, "highest_NQR_line_MHz": 1.1}, "O2": {"Vzz_1e21_V_per_m2": 8.12, "asymmetry": 0.12, "isotope": "17O", "quadrupole_coupling_size_MHz": 5.03, "highest_NQR_line_MHz": 1.5}, "O3": {"Vzz_1e21_V_per_m2": 7.06, "asymmetry": 0.24, "isotope": "17O", "quadrupole_coupling_size_MHz": 4.37, "highest_NQR_line_MHz": 1.3}, "O4": {"Vzz_1e21_V_per_m2": 7.39, "asymmetry": 0.19, "isotope": "17O", "quadrupole_coupling_size_MHz": 4.58, "highest_NQR_line_MHz": 1.36}, "O5": {"Vzz_1e21_V_per_m2": 6.49, "asymmetry": 0.98, "isotope": "17O", "quadrupole_coupling_size_MHz": 4.02, "highest_NQR_line_MHz": 1.07}, "O6": {"Vzz_1e21_V_per_m2": 6.54, "asymmetry": 0.56, "isotope": "17O", "quadrupole_coupling_size_MHz": 4.05, "highest_NQR_line_MHz": 1.15}, "O7": {"Vzz_1e21_V_per_m2": 6.62, "asymmetry": 0.55, "isotope": "17O", "quadrupole_coupling_size_MHz": 4.1, "highest_NQR_line_MHz": 1.17}}}, "ground_state": {"method": "r²SCAN", "program": "dft", "energy_above_hull_meV_per_atom": 0, "magnetic_order": "none"}, "notes_on_the_results": {"notes": ["By Löwdin's projections, Sb1's p orbital along the axis of Vzz holds 0.60 electrons, and the two across it 0.60 each on average; Sb2's p orbital along the axis of Vzz holds 0.60 electrons, and the two across it 0.60 each on average. These counts move charge from anions to cations, so they compare only between sites with like neighbours, and to about 0.03 electron. In our tests an imbalance of under 0.2 electron followed the gradient poorly.", "We haven't compared a gradient at Tl1, Tl2, Tl3, Tl4, Tl5 and Tl6 with measurement, so the known error doesn't cover it.", "Where the asymmetry is near 1, Vzz's sign and axis say little."]}, "run_times": {"this_property": ["r²SCAN single point with electric field gradients (44 atoms, 48 k-points): 44 s on 16 vCPUs (AMD EPYC).", "r²SCAN single point (44 atoms, 48 k-points): 67 s on 16 vCPUs (AMD EPYC).", "Together these used 30 vCPU-minutes."]}}